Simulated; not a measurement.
{"material": "amorphous Si₄₆Al₃₁Mg₂₃ oxide", "family": "silicate glasses and oxynitrides", "design": {"base": "Si", "second": "Al", "second_percent": 31, "third": "Mg", "third_percent": 23, "fourth": null, "fourth_percent": 0, "nitrogen": 0}, "nominal_atomic_percent": {"Al": 11.85, "Mg": 8.8, "O": 61.76, "Si": 17.59}, "method": "The learned potential PET-MAD-S 1.6 cooled 6 melts of about 102 atoms (starting temperature 3800 to 4300 K) at 83 to 95 K/ps, with its pressure corrected to DFT's, to 45% of their starting temperature, and then to 300 K in a few ps. r²SCAN+rVV10 then relaxed each glass's atoms and volume at 0 K. Springs kept the hot anions from pairing. So fast a quench leaves more disorder than a real glass has, and the composition may really crystallise or unmix. VASP then calculated the cells in r²SCAN+rVV10 at one k-point, without spin. A learned potential proposes how the ions follow a strain or a field, and directions in which it slides are pinned. That can leave one cell's modulus a fifth too high. The moduli are Voigt's averages, an upper bound. Neighbours are counted within 1.32 times the cation's usual distance to its three nearest anions, and their means are over the cations. The mean bond length averages each kind of bond's median. The formation energy is from the elements' crystals and molecules, with no correction. The electrons' responses are plain r²SCAN's. The spectrum is of independent electrons on a finer mesh, with the empty bands raised by HSE06's shift. Tauc's line is fitted where α is 30,000 to 200,000 per cm, and no gap is given where it ends well below the cells' lowest transitions. The index is at 633 nm, from ε∞ in a finite field, with that spectrum's dispersion.", "check_against_measurements": {"summary": "Against measurements on dense films and bulk glasses of oxides and oxynitrides, this method's mean error, and its root-mean-square error in a change, were: density 1% low and 5% (45 cases); Young's modulus 18% low and 21% (29 cases); index 1% high and 3% (34 cases); dielectric constant κ 3% low and 37% (76 cases); Tauc gap 13% low and 23% (31 cases, and 1 with no value). Over amorphous materials of all sorts, they were 1% high and 2% for 50 bond lengths, and 1% high and 13% for 53 coordination numbers. No formation energy or thermal conductivity was compared.", "properties": {"density": {"bar": "met", "least_change_taken_as_resolved": "12%"}, "Young's modulus": {"bar": "missed, with an error in a change of 21% (23% among films), against a bar of 11% and 64% for predicting no change", "least_change_taken_as_resolved": "26%"}, "refractive index": {"bar": "missed, with an error in a change of 4.1% among films, against a bar of 3.5% and 19% for predicting no change", "least_change_taken_as_resolved": "7%"}, "dielectric constant κ": {"bar": "missed, with an error in a change of 37% (45% among films), against a bar of 15% and 90% for predicting no change", "least_change_taken_as_resolved": "45%"}, "Tauc gap": {"bar": "missed, with an error in a change of 23%, against a bar of 9% and 39% for predicting no change", "least_change_taken_as_resolved": "26%"}, "mean bond length": {"bar": "missed, with an error in a change of 2.7% among films, against a bar of 2% and 22% for predicting no change", "least_change_taken_as_resolved": "4%"}, "mean coordination number": {"bar": "missed, with an error in a change of 13% (15% among films), against a bar of 10% and 69% for predicting no change", "least_change_taken_as_resolved": "17%"}}}, "density_g_per_cm3": {"mean": 2.681, "standard_error": 0.031, "cells": 6}, "youngs_modulus_gpa": {"mean": 94.658, "standard_error": 1.003, "cells": 6}, "refractive_index": {"mean": 1.572, "standard_error": 0.009, "cells": 4}, "static_dielectric_constant": {"mean": 6.335, "standard_error": 0.298, "cells": 4}, "tauc_gap_ev": {"mean": 6.104, "standard_error": 0.072, "cells": 4}, "mean_coordination": {"mean": 4.322, "standard_error": 0.028, "cells": 6}, "mean_bond_length_angstrom": {"mean": 1.787, "standard_error": 0.006, "cells": 6}, "formation_energy_ev_per_atom": {"mean": -3.043, "standard_error": 0.004, "cells": 6}, "neighbours": {"Al": {"O": {"number": 4.361, "median_distance_angstrom": 1.789}}, "Mg": {"O": {"number": 4.889, "median_distance_angstrom": 2.049}}, "O": {"Al": {"number": 0.835, "median_distance_angstrom": 1.789}, "Mg": {"number": 0.702, "median_distance_angstrom": 2.049}, "Si": {"number": 1.141, "median_distance_angstrom": 1.624}}, "Si": {"O": {"number": 4.009, "median_distance_angstrom": 1.624}}}, "spectrum": {"note": "Near and below the gap it includes the defect states that so fast a quench leaves.", "photon_energy_ev": [5.1, 5.6, 6.1, 6.6, 7.1, 7.6, 8.1, 8.6, 9.1], "epsilon_2": [0.0, 0.003, 0.019, 0.063, 0.157, 0.288, 0.459, 0.681, 0.873]}, "notes_on_the_results": {"remarks": ["HSE06's highest filled and lowest empty levels at Γ, which may be a defect's, lie 5.55, 5.35, 5.50, 5.68 eV apart in the cells. It puts the six levels on each side of the gap 1.14 eV further apart, on average, than r²SCAN does.", "Tauc's line is fitted to the cells' mean r²SCAN spectrum of independent electrons, raised by that much, where α is 30,000 to 200,000 cm⁻¹. α first reaches 10,000 cm⁻¹ at 6.55 eV and 100,000 cm⁻¹ at 8.05 eV.", "The cells' own indices are 1.569, 1.548, 1.579, 1.593, and those cells' mean density is 2.688 g/cm³."]}, "run_times": ["melt and quench on the learned potential PET-MAD-S 1.6, 6 runs (99 to 102 atoms): 4,130 to 5,394 s each on 4 vCPUs (AMD EPYC).", "r²SCAN+rVV10 relaxation in VASP, 6 runs (99 to 102 atoms): 166 to 466 s each on 16 vCPUs (AMD EPYC, Intel Xeon).", "r²SCAN response to a field in VASP, 4 runs (102 atoms): 457 to 786 s each on 16 vCPUs (AMD EPYC, Intel Xeon).", "r²SCAN+rVV10 force constants in VASP, 4 runs (102 atoms): 390 to 829 s each on 16 vCPUs (AMD EPYC).", "r²SCAN+rVV10 elastic constants in VASP, 6 runs (99 to 102 atoms): 597 to 919 s each on 16 vCPUs (AMD EPYC, Intel Xeon).", "HSE06 levels in VASP, 4 runs (102 atoms): 93 to 124 s each on 16 vCPUs (Intel Xeon).", "r²SCAN optical spectrum in VASP, 4 runs (102 atoms): 310 to 708 s each on 16 vCPUs (AMD EPYC, Intel Xeon)."]}